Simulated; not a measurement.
{"formula": "Y4Ga3Si", "space_group": "Pmm2", "property": "electron–phonon coupling and superconductivity", "method": {"name": "An attempt at harmonic phonons and their coupling to the electrons by linear response in r²SCAN, without spin–orbit coupling, and then at the isotropic Eliashberg equations, with an assumed μ* of 0.13, the conventional value (arXiv:cond-mat/9604124), which we take at the phonons' root mean square energy", "program": "dft", "known_error": "In our tests on 39 superconductors it gave 0.3 to 5.5 times the measured transition temperature, and typically 1.3 times, on 20 its λ was typically 1.5 times the value inferred from experiment, and a few metals that hardly superconduct, or don't, got transitions of up to 12 K."}, "notes": ["The DFT code relaxed the crystal again in r²SCAN, where its volume is the same. Linear response gave its harmonic phonons and their coupling to the electrons, on a mesh that stands for a supercell 12 Å wide. The electrons' smearing of 0.4 eV, with which the phonons were calculated, can hide a weak charge-density wave. For the sums over the Fermi surface, the phonons and their coupling were interpolated onto a much denser mesh.", "With an eighth of the points on the mesh for the Fermi surface, λ comes out within 1%, and the transition within 0.1 K. The full mesh's density of states is within 3% of the converged one. The phonons' own mesh wasn't refined. At q = (0, 0, 0.5), q = (0, 0.5, 0.5), q = (0.5, 0, 0.5) and q = (0.5, 0.5, 0.5) in the reciprocal axes of the cell that is given, where a distortion would double the primitive cell, the phonons are merely interpolated, so an instability there could be missed."], "caution": "Some of these results are doubtful; see the notes after them.", "values": {"electron_phonon_coupling_lambda": null, "superconducting_temperature_K": null}, "structure": {"cell": {"a": 4.006, "b": 4.317, "c": 10.792}, "sites": [["Y", "1a", 0, 0, 0], ["Y", "1b", 0, 0.5, 0.5004], ["Y", "1c", 0.5, 0, 0.2781], ["Y", "1d", 0.5, 0.5, 0.782], ["Ga", "1a", 0, 0, 0.7156], ["Ga", "1b", 0, 0.5, 0.2125], ["Ga", "1c", 0.5, 0, 0.5656], ["Si", "1d", 0.5, 0.5, 0.0667]], "relaxed_in": "r²SCAN", "starting_structure": "a calculated one from the Alexandria database"}, "ground_state": {"method": "r²SCAN", "program": "dft", "energy_above_hull_meV_per_atom": 2, "magnetic_order": "ferromagnetic", "kind_of_order_is_decided_in_this_method": false}, "notes_on_the_results": {"notes": ["No value is given. The ground state has moments, which a run in PBEsol didn't keep, and this calculation is of the crystal without them.", "The run's numbers follow all the same. They may be far off.", "Coupling: λ = 0.37, with 0.73 states per eV per atom at r²SCAN's Fermi level. The density of states is averaged over much less than 0.1 eV, and a mean over that range differs from it. The phonons that couple have a logarithmic mean of 16.1 meV and a root mean square of 18.4 meV, so λ⟨ω²⟩ = 125 meV². That product goes inversely as the mass of the atoms that move, so it weighs light atoms most, and compares the strength of scattering only between crystals of like masses. The highest phonon is 36.3 meV.", "Phonons under 15.9 meV give half of λ. By wavevector, the 44% of the zone that couples most strongly gives half. The three lowest of the 24 branches give 19%. By the atoms that move, Y gives 0.19, Ga gives 0.14 and Si gives 0.03.", "Transition: the isotropic Eliashberg equations give 0.15 K with an assumed repulsion of μ* = 0.13 at the phonons' root mean square energy, 0.43 K with 0.10 and none down to 0.1 K with 0.16. McMillan's formula gives 0.17 K, and Allen and Dynes's 0.17 K.", "The anisotropic equations, which let the gap vary over the Fermi surface as it can in a clean crystal, and follow the density of states away from the Fermi level, give 0.26 K. At a quarter of that temperature, the middle 90% of the states at the Fermi level have gaps of 0.019 to 0.053 meV, a spread of 99% of their mean. With a transition under 1 K, that spread is unsure, and isn't among the values.", "The coupling makes the electrons 1 + λ = 1.37 times as heavy, and with that their heat capacity over the temperature is γ = 18.80 mJ/(mol K²) per formula unit. The bands alone give a plasma energy of E = 2.9 eV and a Fermi speed of v = 0.32 × 10⁶ m/s, in the mean over directions. Without defects, the London penetration depth is then ħc√(1 + λ)/E = 79 nm. Mitrović's fit gives a superconducting gap of Δ = 0.0227 meV for the isotropic transition, and so a coherence length of ħv/(πΔ(1 + λ)) = 2180 nm.", "The remaining notes are on the crystal's structure and ground state.", "The magnetic order is undecided, since the lowest states are too close to rank with confidence. DFT often gives a metal weak moments that the real one lacks, so this one's may not be real."]}, "run_times": {"this_property": ["r²SCAN single point, 2 runs (8 atoms): 14 s (60 k-points) and 46 s (486 k-points) on 4 vCPUs (Intel Xeon).", "r²SCAN relaxation (8 atoms, 210 k-points, 5 steps): 14 s on 16 vCPUs (Intel Xeon).", "r²SCAN DFPT electron–phonon coupling with its ground state, Boltzmann resistivity and Eliashberg equations (8 atoms, 216 k-points, 8-point q-mesh, 4,096-point fine k- and q-mesh): 41 min on 60 vCPUs (Intel Xeon).", "Together these used 41 vCPU-hours."]}}